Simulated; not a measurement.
{"formula": "BiVO4", "space_group": "I4_1/amd", "property": "vacancy", "of": {"defect": "V vacancy", "charge": 0}, "method": {"name": "r²SCAN supercell, relaxed in a fixed cell", "program": "dft", "known_error": "In 25 pure metals the vacancy's energy was 0.3 eV from the measured one on average and up to 1.1 eV off, and five vacancies other than O's in compounds with a gap were 0.2 to 1.1 eV too low; no alloy or metallic compound was checked, and of magnetic compounds only two oxides, whose O vacancies were 0.3 and 0.9 eV too high."}, "notes": ["It is in a supercell of 72 atoms that repeats every 10.3 Å.", "In the compound the chemical potential of V is at most its element's, and wherever it is lower, the vacancy costs less by as much.", "Only the neutral defect was calculated, though in a crystal with a gap a charged one may cost less.", "The values leave out spin–orbit coupling.", "The remaining notes are on the crystal's structure and ground state.", "With spin–orbit coupling a gap in r²SCAN is usually too narrow, so it needn't be nearer the real one than the gap without."], "values": {"formation_energy_with_its_atom_put_in_its_element_eV": 11.65, "the_same_with_no_atom_moved_eV": 16.76, "element_as": "bcc V (space group Im-3m)", "change_of_net_moment_muB": 1.0}, "structure": {"origin_choice": 2, "cell": {"a": 7.303, "c": 6.441}, "sites": [["Bi", "4a", 0, 0.75, 0.125], ["V", "4b", 0, 0.25, 0.375], ["O", "16h", 0, 0.0689, 0.2059]], "relaxed_in": "r²SCAN", "starting_structure": "a measured one from the Crystallography Open Database"}, "ground_state": {"method": "r²SCAN", "program": "dft", "energy_above_hull_meV_per_atom": 0, "magnetic_order": "none"}, "notes_on_the_results": {"notes": ["Relaxing moves the nearest atoms: 4 O by between 0.78 Å inwards and 0.19 Å outwards. That counts only the distance from the site, and the whole move is up to 1.71 Å. The distances that shorten by 0.4 Å or more, to under 3.6 Å, are 1 Bi–O from 2.51 to 2.07 Å, 1 O–O from 2.64 to 1.29 Å, 1 O–O from 2.87 to 1.41 Å, 1 Bi–Bi from 3.99 to 3.52 Å, 1 O–V from 3.92 to 3.12 Å, 1 Bi–O from 4.51 to 3.29 Å and 4 more, which may include new bonds.", "The crystal's gap in r²SCAN is 2.86 eV, and the vacancy leaves 1.0 empty states in it, about 1.9 eV above the valence band. Its filled levels lie up to about 0.2 eV above the valence band.", "One Bi lies 8.0 Å away, about as far as the supercell reaches, yet its bond to one O, which is 6.1 Å from the defect, goes from 2.51 to 2.39 Å. So the distortion may be that of the defect and its copies together, and a lone one's may differ. A learned potential (PET-OMat) gave DFT its first guess. It also pushed the atoms around this vacancy to look for other minima, and the lowest that it reached in that way led DFT to the form that counts. Such a search can miss a still lower one. Four further starting structures for DFT had a new bond or two between the vacancy's anions. Those gave no clearly lower form. Also relaxed: the same site from a starting structure with bonded anions, 1.56 eV higher (its largest move is O's 1.57 Å, its shortest new contact is O–O at 1.39 Å and its highest filled level lies about 1.9 eV above the valence band); the same site from a starting structure with bonded anions, 2.12 eV higher (its largest move is O's 0.64 Å, its shortest new contact is O–O at 1.42 Å and its highest filled level lies about 2.1 eV above the valence band); the same site from the undistorted crystal, 4.30 eV higher (its largest move is O's 0.73 Å and its shortest new contact is Bi–O at 2.02 Å).", "The remaining notes are on the crystal's structure and ground state.", "Without spin–orbit coupling, a wide gap in r²SCAN of an oxide of Bi is typically within about 10% of the measured edge of absorption."]}, "run_times": {"this_property": ["The learned potential PET-OMat, relaxations of a supercell with a vacancy (71 atoms, 1 defect position): 3.0 min on 16 vCPUs (AMD EPYC).", "r²SCAN relaxation in a fixed cell, 13 runs (9 k-points): from 49 s (72 atoms, 6 steps) to 4.0 min (71 atoms, spin-polarised, 19 steps) on 16 vCPUs, summing to 27 min.", "r²SCAN single point, 14 runs (71 atoms, spin-polarised): from 37 s to 2.1 min (both of those: 9 k-points) on 16 vCPUs (AMD EPYC), summing to 13 min.", "r²SCAN single point, 2 runs (12 atoms): 12 s (96 k-points) and 15 s (54 k-points) on 4 vCPUs (AMD EPYC).", "Together these used 11 vCPU-hours.", "Its runs, timed or not, include those on the perfect crystal, but not any shared ones behind its element's energy."]}}